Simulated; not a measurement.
{"formula": "La2ScSn", "space_group": "P4/mmm", "property": "a calculation that gave no result", "of": {"calculation": "the spins' linear response", "settings": {"transition": "Néel", "functional": "r2SCAN"}}, "method": {"name": "the spins' linear response, for the crystal as relaxed in r²SCAN", "program": "dft"}, "caution": "The crystal's structure or ground state is in some doubt; see the notes after the results.", "structure": {"cell": {"a": 4.823, "c": 5.022}, "sites": [["La", "2e", 0, 0.5, 0.5], ["Sc", "1a", 0, 0, 0], ["Sn", "1c", 0.5, 0.5, 0]], "relaxed_in": "r²SCAN", "starting_structure": "a calculated one from the Alexandria database"}, "ground_state": {"method": "r²SCAN", "program": "dft", "energy_above_hull_meV_per_atom": 113, "magnetic_order": "antiferromagnetic", "kind_of_order_is_decided_in_this_method": false}, "notes_on_the_results": {"notes": ["The calculation in r²SCAN gave no ordering temperature. The response couldn't be completed, as happens where a moment dies on the finer mesh or the state is unstable, so there are no values.", "The remaining notes are on the crystal's structure and ground state.", "The magnetic order is undecided, since the lowest states are too close to rank with confidence. DFT often gives a metal weak moments that the real one lacks, so this one's may not be real."]}, "run_times": {"this_calculation": ["r²SCAN single point (8 atoms, 64 k-points, spin-polarised, light settings): 17 s on 4 vCPUs (Intel Xeon).", "r²SCAN single point with exchange couplings, stopped by an error (8 atoms, 432 k-points, spin-polarised): 57 s on 16 vCPUs (Intel Xeon).", "Together these used 16 vCPU-minutes."]}}